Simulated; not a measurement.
{"material": "amorphous SiO₂/largely crystalline HfO₂ with an oxide layer of 75% Ba and 25% Mg", "family": "dipole layers between amorphous silica and largely crystalline hafnia", "design": {"dopant": "Ba", "codopant": "Mg", "share": 25}, "added_cations_1e14_per_cm2": {"Ba": 5.44, "Mg": 1.81}, "method": "Learned potentials made this structure. NEP89 quenched the two films, and PET-MAD relaxed them, and then, with every mass set to 25 u, melted the middle of the stack at 5000 K, held it at 3200 K for 4.5 ps, cooled it to 1400 K in 9 ps and then to 100 K, and relaxed it. r²SCAN at 500 eV (PAW, Γ point, dipole correction) then relaxed it for up to 12 steps, towards 0.12 eV/Å. Atoms tagged 0 stayed where the potentials put them, and those tagged 2 moved as one body. The undoped stacks' and crystalline oxides' values were calculated beforehand in the DFT code, with the same PAW files. A threshold shift is the vacuum step of a blank, which is the same stack with a layer of HfO₂, less this stack's.", "check_against_measurements": "This method missed its check: for six elements, differences between mean shifts were 0.32 V off, where 0.25 was allowed and predicting no change gives 0.44. That supports a large change's direction, and not its size. The other quantities are unchecked. No measured shift was compared for Ba.", "limits": "There is no silicon channel, gate metal or fixed charge, and the layer was put at the interface by hand. The potentials have no explicit long-range electrostatics. PET-MAD's energies favour large dipoles more than r²SCAN's do, so it probably exaggerates differences between layers. The slab's free faces can set its gap. The melt's height is fixed by an assumed volume for each oxide, which the added thickness mostly repeats.", "note": "This is one small glass. Its step scatters from glass to glass by 0.6 to 1.2 V, depending on the layer, so only the mean of many is a prediction. A state's shares are as the DFT code divides it among the atoms, and another division would give other shares.", "zero_of_the_shifts": "The blank only adds HfO₂ to HfO₂, which should shift nothing, yet its vacuum step lies 0.26 ± 0.05 V from that of the stack with no layer, for an unknown cause. So the zero of these shifts is unsure by about that much, and those from the blank were mostly more negative than the measured ones.", "threshold_shift_of_all_cells_V": {"mean": -1.314, "standard_error": 0.082, "cells": 126, "mean_from_the_stack_with_no_layer": -1.048}, "r2SCAN": {"vacuum_step_hafnia_less_silica_eV": -0.293, "slab_gap_eV": 3.772, "highest_filled_state_shares": {"O": 0.95, "Si": 0.0, "Hf": 0.04, "Ba": 0.01, "Mg": 0.0}, "lowest_empty_state_shares": {"O": 0.42, "Si": 0.02, "Hf": 0.45, "Ba": 0.11, "Mg": 0.0}, "threshold_shift_V": -0.973, "largest_force_left_eV_per_angstrom": 0.062, "dopants": {"Ba": {"effective_coordination_number": 5.04, "oxygen_bond_angstrom": 2.707, "share_of_its_oxygens_on_Si": 0.35, "share_of_its_oxygens_on_Hf": 0.7}, "Mg": {"effective_coordination_number": 3.92, "oxygen_bond_angstrom": 1.999, "share_of_its_oxygens_on_Si": 0.5, "share_of_its_oxygens_on_Hf": 0.62}}, "Si_O_Si_bridges": 44, "oxygens_on_one_Si": 8, "O_O_bonds": 0}, "structure_from_the_learned_potentials": {"cell_angstrom": [10.5, 10.5, 29.0], "elements": "O O Si O O O O O O Si Si O Si Si Si O O O Si O O O Si O O O Si Si O O Si O O O Si O Si O O Si O O O O O Si O Si O Si Si O O Si Si Si O O O O O Si O O O O Si Si O O O O Hf O O Hf Hf O O Hf O O O Hf O O O O O O O O O Hf O O O Hf Hf O O Hf O Hf O O Hf O Hf O Hf O O O Hf O Hf Hf O O O O O Hf Hf O Hf Hf Hf Hf O O O O O O Hf O O O O Hf O O Ba Mg O Mg Ba O O Ba Ba Ba O O O Ba O O", "tags": "0111101110000010111110111110000101101110001000100110001101101110110101012112212111112221121122221122211112222121211112222211211211111122112222221111111111111111", "positions_angstrom": [[4.499, 5.243, 7.903], [2.082, 2.269, 9.309], [6.582, 4.238, 11.515], [1.288, 5.476, 14.418], [3.51, 1.527, 11.325], [5.368, 9.921, 7.732], [9.741, 4.256, 12.279], [6.189, 9.181, 10.78], [8.58, 4.975, 14.725], [0.792, 3.009, 8.553], [7.914, 2.068, 6.279], [8.447, 5.785, 8.412], [2.76, 0.124, 5.539], [0.438, 2.083, 5.768], [7.617, 6.97, 9.06], [2.792, 8.955, 5.125], [2.967, 4.253, 11.452], [7.935, 8.539, 8.654], [0.936, 6.739, 13.473], [6.018, 6.92, 8.967], [8.286, 10.248, 10.774], [0.823, 3.657, 5.384], [3.146, 5.866, 11.658], [6.128, 1.146, 9.736], [8.077, 7.272, 10.645], [7.763, 3.392, 10.782], [2.555, 0.903, 10.096], [3.788, 9.513, 7.926], [1.086, 4.467, 7.834], [6.609, 2.054, 5.274], [2.963, 7.455, 5.956], [3.63, 6.406, 10.17], [4.731, 3.863, 5.648], [7.327, 5.367, 12.446], [4.89, 5.823, 9.354], [4.02, 1.155, 5.12], [2.911, 2.804, 12.185], [1.272, 8.088, 14.274], [1.71, 6.578, 12.018], [8.201, 5.135, 6.955], [9.337, 1.757, 5.526], [6.716, 5.608, 6.386], [9.522, 1.675, 11.655], [8.079, 3.522, 6.983], [2.84, 0.066, 7.158], [6.01, 0.874, 8.148], [5.676, 4.786, 10.313], [5.057, 2.26, 5.806], [9.622, 5.495, 6.185], [9.339, 3.161, 11.085], [6.686, 0.249, 10.94], [3.342, 8.028, 7.433], [1.396, 0.926, 5.078], [5.08, 5.308, 6.374], [0.458, 1.008, 12.045], [8.812, 5.329, 13.165], [7.493, 1.018, 7.469], [1.213, 0.275, 10.779], [4.219, 6.244, 12.782], [1.676, 6.366, 5.973], [5.562, 3.29, 12.406], [6.241, 2.073, 13.322], [10.136, 3.282, 9.662], [4.261, 6.503, 5.575], [3.387, 10.128, 9.446], [9.754, 6.689, 13.127], [0.707, 5.04, 6.322], [7.747, 8.823, 10.264], [0.707, 1.94, 7.35], [1.28, 2.456, 12.16], [5.08, 1.998, 7.419], [5.39, 1.573, 14.574], [9.078, 4.756, 22.383], [5.802, 4.648, 20.151], [9.04, 10.298, 20.089], [3.826, 2.169, 23.488], [7.326, 2.17, 23.49], [7.65, 2.742, 13.616], [5.575, 6.118, 23.863], [8.909, 8.786, 18.119], [7.786, 2.536, 19.29], [5.383, 7.3, 20.122], [8.72, 7.527, 19.745], [8.721, 2.747, 15.345], [0.322, 8.892, 22.107], [9.079, 3.314, 23.912], [3.826, 8.892, 22.104], [6.308, 9.273, 15.351], [0.294, 5.317, 18.389], [3.83, 6.17, 21.904], [6.82, 2.719, 16.589], [0.404, 8.362, 18.906], [7.32, 8.89, 22.105], [9.07, 10.004, 22.39], [7.324, 6.172, 21.904], [9.071, 0.87, 23.862], [4.313, 7.273, 15.778], [0.09, 6.622, 19.854], [5.574, 10.008, 22.393], [7.33, 3.642, 22.096], [2.075, 3.311, 23.906], [0.569, 0.279, 19.291], [9.088, 5.044, 20.334], [6.437, 0.731, 16.192], [2.186, 6.323, 19.963], [0.326, 6.172, 21.903], [5.578, 4.758, 22.381], [5.574, 0.873, 23.869], [0.323, 7.415, 23.493], [5.521, 10.076, 20.279], [3.824, 7.416, 23.493], [6.917, 7.62, 17.919], [9.07, 8.56, 23.917], [4.412, 4.223, 17.473], [9.408, 3.674, 18.853], [2.337, 9.786, 20.265], [7.046, 6.342, 19.687], [0.324, 2.168, 23.486], [2.074, 6.116, 23.859], [3.828, 3.64, 22.094], [2.074, 0.869, 23.86], [0.322, 0.921, 21.903], [9.356, 7.595, 16.584], [7.181, 0.707, 19.742], [7.32, 7.416, 23.494], [7.523, 5.066, 18.118], [6.061, 3.59, 18.359], [2.074, 10.003, 22.388], [5.373, 8.398, 16.947], [3.544, 7.759, 20.226], [3.76, 8.546, 18.379], [0.228, 2.288, 19.314], [5.268, 1.766, 18.978], [10.268, 10.365, 17.538], [3.832, 0.921, 21.905], [2.074, 8.559, 23.915], [3.975, 0.154, 18.928], [7.328, 10.299, 17.933], [7.321, 0.922, 21.906], [0.326, 3.641, 22.092], [5.571, 8.563, 23.922], [2.078, 4.755, 22.381], [9.074, 6.118, 23.861], [5.577, 3.316, 23.908], [4.394, 8.635, 13.477], [8.768, 5.685, 16.615], [3.032, 2.996, 13.777], [1.035, 3.697, 13.772], [1.565, 0.774, 15.652], [4.66, 10.42, 17.02], [6.349, 0.731, 12.398], [1.679, 7.14, 16.715], [4.703, 4.674, 14.952], [2.613, 3.674, 19.035], [9.394, 3.773, 16.912], [0.432, 0.104, 13.326], [2.306, 1.049, 18.321], [9.054, 9.117, 14.315], [0.086, 2.51, 14.863], [8.286, 0.782, 15.44]]}, "structure_after_r2SCAN": {"cell_angstrom": [10.5, 10.5, 29.0], "elements": "O O Si O O O O O O Si Si O Si Si Si O O O Si O O O Si O O O Si Si O O Si O O O Si O Si O O Si O O O O O Si O Si O Si Si O O Si Si Si O O O O O Si O O O O Si Si O O O O Hf O O Hf Hf O O Hf O O O Hf O O O O O O O O O Hf O O O Hf Hf O O Hf O Hf O O Hf O Hf O Hf O O O Hf O Hf Hf O O O O O Hf Hf O Hf Hf Hf Hf O O O O O O Hf O O O O Hf O O Ba Mg O Mg Ba O O Ba Ba Ba O O O Ba O O", "tags": "0111101110000010111110111110000101101110001000100110001101101110110101012112212111112221121122221122211112222121211112222211211211111122112222221111111111111111", "positions_angstrom": [[4.499, 5.243, 7.903], [2.094, 2.275, 9.296], [6.65, 4.243, 11.513], [1.354, 5.464, 14.458], [3.564, 1.544, 11.301], [5.368, 9.921, 7.732], [9.811, 4.256, 12.266], [6.283, 9.234, 10.746], [8.679, 4.97, 14.726], [0.792, 3.009, 8.553], [7.914, 2.068, 6.279], [8.447, 5.785, 8.412], [2.76, 0.124, 5.539], [0.438, 2.083, 5.768], [7.636, 6.988, 9.046], [2.792, 8.955, 5.125], [3.019, 4.244, 11.45], [7.939, 8.534, 8.552], [1.02, 6.731, 13.516], [6.036, 6.92, 8.974], [8.352, 10.359, 10.552], [0.823, 3.657, 5.384], [3.225, 5.848, 11.682], [6.103, 1.188, 9.723], [8.156, 7.36, 10.596], [7.813, 3.363, 10.795], [2.584, 0.921, 10.097], [3.788, 9.513, 7.926], [1.086, 4.467, 7.834], [6.609, 2.054, 5.274], [2.963, 7.455, 5.956], [3.677, 6.389, 10.185], [4.731, 3.863, 5.648], [7.42, 5.381, 12.422], [4.927, 5.807, 9.359], [4.02, 1.155, 5.12], [2.986, 2.804, 12.194], [1.376, 8.079, 14.315], [1.812, 6.58, 12.073], [8.201, 5.135, 6.955], [9.337, 1.757, 5.526], [6.716, 5.608, 6.386], [9.588, 1.672, 11.699], [8.079, 3.522, 6.983], [2.84, 0.066, 7.158], [6.01, 0.874, 8.148], [5.75, 4.776, 10.295], [5.057, 2.26, 5.806], [9.622, 5.495, 6.185], [9.388, 3.146, 11.108], [6.764, 0.307, 10.888], [3.342, 8.028, 7.433], [1.396, 0.926, 5.078], [5.08, 5.308, 6.374], [0.522, 1.004, 12.084], [8.901, 5.322, 13.165], [7.493, 1.018, 7.469], [1.258, 0.288, 10.799], [4.331, 6.201, 12.779], [1.676, 6.366, 5.973], [5.638, 3.285, 12.399], [6.341, 2.081, 13.314], [10.153, 3.267, 9.668], [4.261, 6.503, 5.575], [3.393, 10.134, 9.436], [9.85, 6.681, 13.137], [0.707, 5.04, 6.322], [7.814, 8.897, 10.15], [0.707, 1.94, 7.35], [1.358, 2.438, 12.214], [5.08, 1.998, 7.419], [5.486, 1.544, 14.546], [9.152, 4.789, 22.385], [5.876, 4.66, 20.137], [9.116, 10.322, 20.097], [3.901, 2.202, 23.491], [7.401, 2.203, 23.493], [7.726, 2.785, 13.63], [5.65, 6.151, 23.866], [8.985, 8.798, 18.122], [7.856, 2.542, 19.275], [5.481, 7.325, 20.136], [8.799, 7.547, 19.747], [8.809, 2.736, 15.359], [0.397, 8.925, 22.109], [9.154, 3.347, 23.915], [3.9, 8.924, 22.106], [6.377, 9.254, 15.354], [0.332, 5.36, 18.369], [3.905, 6.203, 21.907], [6.89, 2.721, 16.57], [0.481, 8.386, 18.912], [7.395, 8.923, 22.108], [9.145, 10.037, 22.392], [7.399, 6.205, 21.907], [9.146, 0.903, 23.865], [4.394, 7.25, 15.789], [0.167, 6.642, 19.859], [5.648, 10.041, 22.396], [7.405, 3.674, 22.099], [2.15, 3.344, 23.909], [0.645, 0.292, 19.305], [9.168, 5.062, 20.337], [6.512, 0.732, 16.194], [2.27, 6.34, 19.942], [0.401, 6.205, 21.906], [5.653, 4.791, 22.384], [5.649, 0.906, 23.872], [0.398, 7.448, 23.496], [5.587, 10.1, 20.275], [3.899, 7.449, 23.495], [7.001, 7.617, 17.915], [9.145, 8.593, 23.92], [4.486, 4.226, 17.464], [9.476, 3.683, 18.86], [2.422, 9.811, 20.263], [7.132, 6.351, 19.688], [0.399, 2.201, 23.489], [2.148, 6.149, 23.862], [3.903, 3.673, 22.097], [2.149, 0.902, 23.862], [0.397, 0.954, 21.906], [9.454, 7.614, 16.585], [7.259, 0.721, 19.748], [7.395, 7.448, 23.496], [7.616, 5.067, 18.112], [6.14, 3.602, 18.361], [2.148, 10.036, 22.39], [5.452, 8.388, 16.955], [3.64, 7.768, 20.246], [3.844, 8.542, 18.381], [0.298, 2.307, 19.328], [5.33, 1.782, 18.956], [10.338, 10.39, 17.552], [3.907, 0.954, 21.908], [2.149, 8.592, 23.918], [4.049, 0.16, 18.919], [7.411, 10.31, 17.935], [7.396, 0.954, 21.909], [0.401, 3.674, 22.095], [5.646, 8.596, 23.924], [2.153, 4.788, 22.384], [9.149, 6.151, 23.864], [5.652, 3.349, 23.91], [4.405, 8.583, 13.546], [8.914, 5.682, 16.635], [3.148, 3.002, 13.78], [1.167, 3.665, 13.861], [1.601, 0.665, 15.694], [4.733, 10.412, 17.011], [6.52, 0.766, 12.368], [1.791, 7.12, 16.772], [4.86, 4.652, 14.961], [2.694, 3.657, 19.042], [9.49, 3.744, 16.92], [0.483, 0.066, 13.338], [2.373, 1.053, 18.312], [9.095, 9.079, 14.332], [0.18, 2.462, 14.891], [8.352, 0.773, 15.422]]}, "run_times": ["melt and quench of 2 cells with the learned potential PET-MAD, 64 runs (160 atoms): 1,938 to 5,224 s each on 4 vCPUs (AMD EPYC, Intel Xeon).", "r²SCAN relaxation, 127 runs (160 atoms): 118 to 1,087 s each on 16 vCPUs (AMD EPYC, Intel Xeon).", "HSE06 single point, 4 runs (160 atoms): 480 to 941 s each on 16 vCPUs (AMD EPYC, Intel Xeon)."]}